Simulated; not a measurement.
{"formula": "BaHI2", "space_group": "C2/m", "property": "electric field gradients and quadrupole couplings", "method": {"name": "r²SCAN+rVV10", "program": "dft", "known_error": "In our tests on 74 crystals, 83 quadrupole couplings of various elements lay typically 10% from the measured ones, and within 25% four times in five, though small ones can be far off."}, "notes": ["The gradients are for atoms at rest. Vzz is the tensor's principal value of largest size. A coupling is the size of eQVzz/h, for the isotope's tabulated quadrupole moment Q (Stone, IAEA, INDC(NDS)-0833, 2021). A site's number counts its element's sites in the structure's order.", "Spin–orbit coupling is left out, which can move the gradients at and beside I. In our tests it moved some heavy elements' by next to nothing, and Bi's in Bi₂Se₃ by over half.", "Our tests had no ²H.", "The remaining notes are on the crystal's structure and ground state.", "The gap of a halide in r²SCAN+rVV10 is typically 25 to 35% too narrow, by our tests.", "With spin–orbit coupling a gap in r²SCAN+rVV10 is usually too narrow, so it needn't be nearer the real one than the gap without."], "caution": "The crystal's structure or ground state is in some doubt; see the notes after the results.", "values": {"sites": {"Ba": {"Vzz_1e21_V_per_m2": 4.26, "asymmetry": 0.07, "isotope": "137Ba", "quadrupole_coupling_size_MHz": 24.3, "highest_NQR_line_MHz": 12.2}, "H": {"Vzz_1e21_V_per_m2": 2.98, "asymmetry": 0.08, "isotope": "2H", "quadrupole_coupling_size_MHz": 0.206, "highest_NQR_line_MHz": 0.159}, "I1": {"Vzz_1e21_V_per_m2": -3.96, "asymmetry": 0.04, "Vzz_axis": "at 72° to the line to its nearest atom, an H", "isotope": "127I", "quadrupole_coupling_size_MHz": 65.9, "highest_NQR_line_MHz": 19.8}, "I2": {"Vzz_1e21_V_per_m2": -3.87, "asymmetry": 0.03, "Vzz_axis": "at 69° to the line to its nearest atom, an H", "isotope": "127I", "quadrupole_coupling_size_MHz": 64.4, "highest_NQR_line_MHz": 19.3}}}, "structure": {"cell": {"a": 15.909, "b": 5.173, "c": 8.833, "beta": 121.76}, "sites": [["Ba", "4i", 0.2274, 0, 0.2294], ["H", "4i", 0.0011, 0, 0.9585], ["I", "4i", 0.1302, 0, 0.7764], ["I", "4i", 0.3867, 0, 0.6859]], "relaxed_in": "r²SCAN+rVV10", "starting_structure": "a calculated one from the Open Quantum Materials Database"}, "ground_state": {"method": "r²SCAN+rVV10", "program": "dft", "energy_above_hull_meV_per_atom": 67, "magnetic_order": "none"}, "notes_on_the_results": {"notes": ["By Löwdin's projections, I1's p orbital along the axis of Vzz holds 1.82 electrons, and the two across it 1.79 each on average; I2's p orbital along the axis of Vzz holds 1.83 electrons, and the two across it 1.79 each on average. These counts move charge from anions to cations, so they compare only between sites with like neighbours, and to about 0.03 electron. In our tests an imbalance of under 0.2 electron followed the gradient poorly.", "The remaining notes are on the crystal's structure and ground state.", "The crystal's relaxation began in space group P-1 with 8 atoms in the primitive cell, and ended within 0.03 Å of the higher symmetry of space group C2/m.", "The crystal's strongest bonds, judged by their lengths, formed layers before its relaxation, and now form a three-dimensional network."]}, "run_times": {"this_property": ["r²SCAN+rVV10 single point with electric field gradients (8 atoms, 150 k-points): 12 s on 16 vCPUs (Intel Xeon).", "r²SCAN+rVV10 single point (8 atoms, 150 k-points): 19 s on 16 vCPUs (Intel Xeon).", "Together these used 8.3 vCPU-minutes."]}}